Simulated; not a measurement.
{"formula": "BaCu2Al", "space_group": "P6_3/mmc", "property": "Bader charges", "method": {"name": "r²SCAN, with Bader's analysis of the density", "program": "our DFT code", "known_error": "In our tests on over 100 crystals, our DFT code's and VASP's mean charges of an element differed by 0.01 e in the median, and by about 0.3 e at most, in perchlorates, where our DFT code's match a calculation with all the electrons."}, "notes": ["A Bader charge is not an oxidation state: in a salt it's usually smaller, and in an alloy it also counts how the atoms share the space.", "Our own script averages the atoms' charges, and gives any maximum of the density on a bond between two like atoms of a non-metal or metalloid to those atoms.", "Electrons between the atoms, as in an electride, count as an atom's unless the density has a maximum there."], "structure": {"cell": {"a": 4.298, "c": 11.491}, "sites": [["Ba", "2c", "1/3", "2/3", 0.25], ["Cu", "4f", "1/3", "2/3", 0.5267], ["Al", "2a", 0, 0, 0]], "relaxed_in": "r²SCAN", "starting_structure": "a calculated one from the Alexandria database"}, "values": {"mean_charges_e": {"Ba": 1.16, "Cu": -1.08, "Al": 0.99}, "mean_basin_volumes_Å3": {"Ba": 30.9, "Cu": 22.5, "Al": 16.0}}, "ground_state": {"method": "r²SCAN", "program": "our DFT code", "energy_above_hull_meV_per_atom": 0, "magnetic_order": "none"}, "run_times": {"this_property": ["Our DFT code, r²SCAN single point with Bader charges (8 atoms, 720 k-points): 21 s on 4 vCPUs (AMD EPYC)."]}}